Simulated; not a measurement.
{"formula": "Ba2NiPaO6", "space_group": "Fm-3m", "property": "band gap", "method": {"name": "HSE06, without phonons or spin–orbit coupling", "program": "dft"}, "notes": ["HSE06 exaggerates a metal's splitting of the spins, and can make a half-metal of one that really has no such gap, or no moments.", "The calculation keeps the crystal's symmetry, so it could miss a gap that needs orbitals or charges to order, or atoms to pair.", "The remaining notes are on the crystal's structure and ground state.", "Few compounds of Pa have been made, so a missing competing phase is likelier than usual.", "r²SCAN+U can choose the wrong magnetic order, or give one to a crystal that really has none."], "caution": "Some of these results are doubtful; see the notes after them.", "structure": {"cell": {"a": 8.342}, "sites": [["Ba", "8c", 0.25, 0.25, 0.25], ["Ni", "4a", 0, 0, 0], ["Pa", "4b", 0.5, 0.5, 0.5], ["O", "24e", 0.2429, 0, 0]], "relaxed_in": "r²SCAN+U (U = 2.4 eV on Ni)", "starting_structure": "a calculated one from the Alexandria database"}, "values": {"band_gap_eV": 0.0, "gap_of_one_spin_eV": 5.16}, "ground_state": {"method": "r²SCAN+U", "program": "dft", "energy_above_hull_meV_per_atom": 20, "band_gap_eV": 0.0, "band_gap_with_spin_orbit_eV": 0.0, "magnetic_order": "ferromagnetic"}, "notes_on_the_results": {"notes": ["It is a half-metal in HSE06: the minority spin has a gap of 5.16 eV, with the Fermi level about 1.3 eV above the gap's lower edge.", "In r²SCAN+U it is a half-metal too.", "The remaining notes are on the crystal's structure and ground state.", "The crystal comes out as a metal with its U, which suits insulators: a U favours moments, and an order of charges or orbitals that would open a gap can be missed."], "on_the_method": {"known_error": "In our tests HSE06 and r²SCAN disagreed on which magnets are half-metals, as on Co₂MnSi and Co₂FeSi, and we have no test of one spin's gap against measurement."}}, "run_times": {"this_property": ["HSE06 single point with band energies, 4 runs (10 atoms, 5×5×5 k-mesh, bands at 7 k-points, spin-polarised): 3.6 to 4.1 min each on 16 vCPUs (AMD EPYC), summing to 15 min.", "PBEsol+U single point, 7 runs (10 atoms, 16 k-points, spin-polarised): 4 to 7 s each on 4 vCPUs (AMD EPYC), summing to 38 s.", "PBEsol+U search for the lowest filling of the orbitals (10 atoms, 16 k-points, spin-polarised, light settings): 19 s on 4 vCPUs (Intel Xeon).", "Together these used 4.1 vCPU-hours."]}}